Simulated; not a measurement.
{"formula": "CaRh2Ga3", "space_group": "P6/mmm", "property": "optical response and colour of a metal", "method": {"name": "r²SCAN", "program": "dft", "known_error": "In our tests on 21 metals, its reflectance near 633 nm missed the measured one by 4 percentage points in the median, but by 19 to 28 in copper, TiN and AuAl₂, and in an earlier test by 38 in VN."}, "notes": ["The spectrum is that of independent particles, without local fields or spin–orbit coupling. The free electrons' damping isn't calculated, but taken as 0.1 eV. The transitions between bands are smeared by 0.1 eV, and their lifetimes, which would smooth peaks and dips, are left out.", "A reflectance is a flat surface's at normal incidence, and the colour is that of its mirror reflection in daylight. They and ε are means over polarisations. The film is free-standing and has that mean ε, and the sunlight is AM1.5G. The sphere is far smaller than the wavelength, and a value for a range is a mean over photon energy.", "The lowest plasmon is taken as the first energy at which ε₁ rises through zero with an ε₂ under 2, or under 5 if that zero is sharp. The strongest peak of energy loss can lie far higher. Over 8 eV ε₁ often grazes zero, so the plasmon can be many eV wide, and another zero could have counted. Its energy hasn't been tested against measurement."], "structure": {"cell": {"a": 9.312, "c": 4.117}, "sites": [["Ca", "1a", 0, 0, 0], ["Ca", "2d", "1/3", "2/3", 0.5], ["Rh", "6l", 0.1846, 0.3692, 0], ["Ga", "3f", 0.5, 0, 0], ["Ga", "6k", 0.2901, 0, 0.5]], "relaxed_in": "r²SCAN", "starting_structure": "a guess, made by putting other elements into another crystal's structure, and relaxing or resizing it with learned potentials"}, "values": {"unscreened_plasma_energy_of_free_electrons_eV": 3.86, "least_unscreened_plasma_energy_over_polarisations_eV": 2.4, "polarisation_of_plasmon_and_onset": "along c", "lowest_plasmon_eV": 14.55, "interband_onset_eV": null, "reflectance_percent": {"450 nm": 43, "550 nm": 54, "633 nm": 62, "650 nm": 63}, "permittivity_at_633_nm": {"ε1": -7.3, "ε2": 13}, "interband_ε2": {"0.5 eV": 51, "0.75 eV": 43, "1 eV": 35, "1.25 eV": 28, "1.5 eV": 21, "2 eV": 13, "3 eV": 8.2, "5 eV": 6.1}, "plasmonic_quality_−ε1/ε2_at_633_nm": 0.55, "colour_CIELAB": {"L*": 79, "a*": 3, "b*": 12, "C*": 12}, "sunlight_absorbed_by_an_opaque_piece_percent": 38, "daylight_through_a_10_nm_film_percent": 38, "width_of_hyperbolic_range_eV": 0.0, "absorption_of_a_small_sphere_in_water_um2_per_um3": {"400 to 700 nm": 25, "700 to 1350 nm": 4.5}, "mean_interband_ε2_from_800_to_2500_nm": 35}, "ground_state": {"method": "r²SCAN", "program": "dft", "energy_above_hull_meV_per_atom": 6, "magnetic_order": "none"}, "notes_on_the_results": {"notes": ["The free electrons' plasma energy is 3.86 eV (2.4 across c and 5.8 along c). The plasmon is given for light polarised along c, where the crystal conducts best. That polarisation's ε₁ first rises through zero at 2.81 eV, but with an ε₂ of 5.3 that is too damped to count as a plasmon. The lowest zero that is sharp, or has little loss, is the plasmon at 14.55 eV.", "For light polarised along c, the ε₂ of the transitions between bands is already over 1 at 0.3 eV, the lowest energy that is looked at, so no onset is given. A clear window, in which it stays under 1 just above the plasmon, is looked for only where the plasmon lies under 5 eV.", "At 633 nm, by axis, ε is −6.0 + 16i across c and −10 + 8.4i along c. Depending on the polarisation, it reflects 59% across c and 70% along c, a contrast of 11 points.", "The absorption of a small sphere of it in water has no strong, clear peak between 0.5 and 5 eV, but rises to 52 μm² per μm³ by 5 eV. The sphere's plasmon needs ε₁ near −3.5 and a small ε₂.", "From 5.42 eV to 6.46 eV, ε₁ is negative for one polarisation and positive for another, and that is the widest of several such stretches. But to count as hyperbolic it has to be larger in size than ε₂ in both, and no such range is 0.05 eV wide. Within that stretch it comes nearest at 5.88 eV, where ε is 2.4 + 6.3i across c and −1.2 + 6.6i along c.", "The remaining notes are on the crystal's structure and ground state.", "The crystal lies 6 meV per atom above another structure of this formula, one built by analogy with a form of CaCo₂Ga₃, in space group Cmcm."]}, "run_times": {"this_property": ["r²SCAN single point with independent-particle optics (18 atoms, 275 k-points, 265 bands, k·p interpolation between the k-points): 4.3 min on 4 vCPUs (Intel Xeon)."]}}